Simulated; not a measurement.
{"formula": "Fr3Bi2Cl9", "space_group": "P-3m1", "property": "Bader charges", "method": {"name": "r²SCAN+rVV10, with Bader's analysis of the density", "program": "our DFT code", "known_error": "In our tests on over 100 crystals, our DFT code's and VASP's mean charges of an element differed by 0.01 e in the median, and by about 0.3 e at most, in perchlorates, where our DFT code's match a calculation with all the electrons."}, "notes": ["Sites are numbered by element in the order of the structure's list, and are given only where an element's atoms differ by 0.05 e or more.", "A Bader charge is not an oxidation state: in a salt it's usually smaller, and in an alloy it also counts how the atoms share the space.", "Our own script averages the atoms' charges, and gives any maximum of the density on a bond between two like atoms of a non-metal or metalloid to those atoms.", "The values leave out spin–orbit coupling.", "The remaining notes are on the crystal's structure and ground state.", "Nearly all the compounds of Fr from which the hull is built are copies of like elements' compounds, so a missing competing phase is likelier than usual.", "Without spin–orbit coupling, the gap in r²SCAN+rVV10 of a compound of Pb, Bi or Po can be far wider than the real one, as it is in PbTe and Bi₂Te₃.", "With spin–orbit coupling a gap in r²SCAN+rVV10 is usually too narrow, so it needn't be nearer the real one than the gap without."], "structure": {"cell": {"a": 7.61, "c": 9.426}, "sites": [["Fr", "1a", 0, 0, 0], ["Fr", "2d", "1/3", "2/3", 0.3376], ["Bi", "2d", "1/3", "2/3", 0.8102], ["Cl", "3e", 0.5, 0, 0], ["Cl", "6i", 0.1677, 0.8323, 0.663]], "relaxed_in": "r²SCAN+rVV10", "starting_structure": "a guess, made by putting other elements into another crystal's structure, with its cell estimated from like compounds, by learned potentials and a fit to DFT's volumes"}, "values": {"mean_charges_e": {"Fr": 0.89, "Bi": 1.71, "Cl": -0.68}, "charges_of_unlike_sites_e": {"Cl1": -0.73, "Cl2": -0.65}, "mean_basin_volumes_Å3": {"Fr": 43.1, "Bi": 19.9, "Cl": 33.6}}, "ground_state": {"method": "r²SCAN+rVV10", "program": "our DFT code", "energy_above_hull_meV_per_atom": 0, "magnetic_order": "none"}, "run_times": {"this_property": ["Our DFT code, r²SCAN+rVV10 single point with Bader charges (14 atoms, 100 k-points): 31 s on 4 vCPUs (AMD EPYC)."]}}